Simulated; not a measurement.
{"formula": "HfZr2Al", "space_group": "P4/mmm", "property": "plasma frequency and Fermi velocity", "method": {"name": "r²SCAN", "program": "The DFT code and BoltzTraP2 26.3.1", "known_error": "In our tests on 28 metals, its plasma frequencies missed the measured ones by 13% in the median and were mostly too high, most of all in the magnets Fe and FeSn, at 1.7 and 2.6 times the measured."}, "notes": ["BoltzTraP2 interpolated the bands from 576 irreducible k-points. The sums over the Fermi surface are at 300 K, without spin–orbit coupling. The plasma frequency is Drude's, unscreened. All electrons are taken to have one mean free path λ, which isn't calculated. Correlations that make electrons heavier are left out."], "structure": {"cell": {"a": 4.359, "c": 4.357}, "sites": [["Hf", "1a", 0, 0, 0], ["Zr", "2e", 0, 0.5, 0.5], ["Al", "1c", 0.5, 0.5, 0]], "relaxed_in": "r²SCAN", "starting_structure": "a calculated one from the Alexandria database"}, "values": {"plasma_frequency_eV": 3.71, "rms_fermi_velocity_1e5_m_per_s": 3.9, "resistivity_times_mean_free_path_1e-16_ohm_m2": 14.3, "lowest_plasma_frequency_eV": 3.46, "highest_plasma_frequency_eV": 3.83, "resistivity_times_mean_free_path_along_best_axis_1e-16_ohm_m2": 13.5, "resistivity_times_mean_free_path_along_worst_axis_1e-16_ohm_m2": 16.3}, "ground_state": {"method": "r²SCAN", "program": "dft", "energy_above_hull_meV_per_atom": 23, "magnetic_order": "none"}, "notes_on_the_results": {"notes": ["The plasma frequency is 3.83 eV in the ab plane and 3.46 along c, with a root mean square of 3.71. On their own k-mesh, these sums have 0.72 states per eV and atom at the Fermi level.", "The resistivity times λ is 13.5 × 10⁻¹⁶ Ω m² in the ab plane and 16.3 along c, with a harmonic mean of 14.3."]}, "run_times": {"this_property": ["r²SCAN single point with band energies, 5 runs (4 atoms, 588 k-points): from 6 s (bands at 231 k-points) to 15 s (bands at 320 k-points) on 4 vCPUs (AMD EPYC), summing to 54 s.", "BoltzTraP2, band interpolation and Boltzmann transport, 3 runs (4 atoms, 4 bands): from 3 s (100 irreducible k-points) to 4 s (576 irreducible k-points) on 4 vCPUs (AMD EPYC), summing to 10 s.", "Together these used 4.3 vCPU-minutes."]}}